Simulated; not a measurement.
{"formula": "Sc2CoAl3", "space_group": "P6_3/mmc", "property": "magnetic moments under pressure", "method": {"name": "r²SCAN, from cells of slightly less and more volume with the shape and atoms relaxed, at 0 K", "program": "dft", "known_error": "In our tests of r²SCAN on three strongly magnetic metals, the net moment's fall with pressure was within 12% of the measured one in two of them, but three times too small in YFe₂, and in 29 crystals whose d ln m/d ln V was 1 or more, another meta-GGA found no magnetic order in half, and typically differed by a factor of two in the rest."}, "notes": ["The remaining notes are on the crystal's structure and ground state.", "r²SCAN can give a metal moments that are too large, or that the real one lacks, and can choose the wrong order."], "values": {"log_moment_slope_with_log_volume": 4.65, "hydrostatic_bulk_modulus_GPa": 108}, "structure": {"cell": {"a": 5.268, "c": 8.238}, "sites": [["Sc", "4f", "1/3", "2/3", 0.0564], ["Co", "2a", 0, 0, 0], ["Al", "6h", 0.8358, 0.6716, 0.25]], "relaxed_in": "r²SCAN", "starting_structure": "a calculated one from the Open Quantum Materials Database"}, "ground_state": {"method": "r²SCAN", "program": "dft", "energy_above_hull_meV_per_atom": 0, "magnetic_order": "ferrimagnetic"}, "notes_on_the_results": {"notes": ["With 2% less and more volume (steps of 0.02 in ln V), and the shape and atoms relaxed, in the same magnetic order, the pressure changes by +2.25 and −2.06 GPa, which is a bulk modulus of 108 GPa. Each 1% of volume changes a by 0.34% and c by 0.32%.", "The integral of the spin density's size, which is 0.25 μB per atom, changes by −8.83% when squeezed and by +9.76% when stretched, so d ln m/d ln V is 4.65. The net moment changes by +0.017 and −0.021 μB per formula unit."]}, "run_times": {"this_property": ["r²SCAN relaxation in a fixed cell, 5 runs (12 atoms, 600 k-points, spin-polarised): from 16 s (1 step) to 29 s (3 steps) on 16 vCPUs (AMD EPYC), summing to 1.9 min."]}}